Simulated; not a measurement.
{"formula": "Zr3TiS8", "space_group": "R-3m", "property": "Seebeck coefficient against doping and temperature", "of": {"carriers": "electrons"}, "method": {"name": "Boltzmann equation at a constant relaxation time, on HSE06's bands with spin–orbit coupling, as our own script fitted them to its levels and r²SCAN's", "program": "The DFT code and BoltzTraP2 26.3.1", "known_error": "In our tests on 16 doped crystals with gaps under 1 eV in r²SCAN, it missed 66 measured coefficients by 20 μV/K in the median, and nine in ten by under 70."}, "notes": ["BoltzTraP2 interpolated the bands from 440 k-points that symmetry leaves distinct, and misses further points near the edges by about 2 meV.", "Each mass is that of one parabolic band with as many electrons and the same conductivity or Seebeck coefficient.", "The values without an axis are for grains of all orientations side by side.", "While one sign of carrier conducts, the coefficient depends on how the relaxation time changes with energy, and not on its length. The second set of values has scattering in proportion to the density of states, which in doped crystals missed measurements by more, nearly always falling short, and sometimes had the wrong sign.", "Doping only moves the Fermi level in the static crystal's bands, which is crude at 10²¹ per cm³. Phonon drag and polarons are left out, and whether the crystal can be so doped or so heated isn't calculated."], "caution": "The crystal's structure or ground state is in some doubt; see the notes after the results.", "structure": {"cell": {"a": 7.235, "c": 17.923}, "sites": [["Zr", "9d", 0.5, 0, 0.5], ["Ti", "3b", 0, 0, 0.5], ["S", "6c", 0, 0, 0.2482], ["S", "18h", 0.16, 0.84, 0.5792]], "relaxed_in": "r²SCAN+rVV10", "starting_structure": "a calculated one from the Alexandria database"}, "values": {"net_doping_per_cm3": [1e+18, 1e+19, 1e+20, 1e+21], "seebeck_coefficient_microvolt_per_K": {"300 K": [-455, -266, -138, -57], "600 K": [-612, -417, -242, -104], "900 K": [-685, -496, -306, -140]}, "seebeck_coefficient_with_scattering_by_density_of_states_microvolt_per_K": {"300 K": [-368, -180, -46, -24], "600 K": [-488, -293, -126, -47], "900 K": [-567, -374, -192, -71]}, "seebeck_coefficient_by_axis_microvolt_per_K": {"a": {"300 K": [-453, -264, -136, -59], "600 K": [-612, -417, -242, -108], "900 K": [-690, -499, -309, -144]}, "c": {"300 K": [-465, -277, -147, -48], "600 K": [-616, -420, -240, -87], "900 K": [-661, -484, -292, -116]}}, "conductivity_over_relaxation_time_1e18_per_ohm_m_s": {"300 K": [0.043, 0.42, 3.7, 35], "600 K": [0.038, 0.38, 3.7, 34], "900 K": [0.035, 0.35, 3.4, 32]}, "conductivity_over_relaxation_time_by_axis_1e18_per_ohm_m_s": {"a": {"300 K": [0.054, 0.53, 4.6, 43], "600 K": [0.047, 0.47, 4.5, 42], "900 K": [0.044, 0.43, 4.3, 40]}, "c": {"300 K": [0.021, 0.21, 2.0, 19], "600 K": [0.02, 0.2, 2.0, 17], "900 K": [0.018, 0.18, 1.8, 15]}}, "undoped_seebeck_coefficient_microvolt_per_K": {"900 K": -2}, "undoped_seebeck_coefficient_with_scattering_by_density_of_states_microvolt_per_K": {"900 K": -299}, "undoped_seebeck_coefficient_by_axis_microvolt_per_K": {"a": {"900 K": -169}, "c": {"900 K": 386}}, "undoped_conductivity_over_relaxation_time_1e18_per_ohm_m_s": {"900 K": 0.0047}, "undoped_conductivity_over_relaxation_time_by_axis_1e18_per_ohm_m_s": {"a": {"900 K": 0.0049}, "c": {"900 K": 0.0042}}, "undoped_carriers_of_each_sign_per_cm3": {"900 K": 6.8e+16}, "fermi_level_above_the_conduction_band_bottom_eV": {"300 K": [-0.07, 0.0, 0.09, 0.27], "600 K": [-0.21, -0.09, 0.05, 0.25], "900 K": [-0.38, -0.21, -0.02, 0.23]}, "conductivity_mass_in_electron_masses": {"300 K": [0.65, 0.67, 0.75, 0.8], "600 K": [0.74, 0.75, 0.77, 0.84], "900 K": [0.8, 0.81, 0.82, 0.89]}, "seebeck_mass_in_electron_masses": {"300 K": [0.74, 0.78, 1.2, 1.9], "600 K": [1.3, 1.3, 1.5, 1.9], "900 K": [1.6, 1.6, 1.6, 1.8]}, "highest_power_factor_over_relaxation_time_1e10_W_per_m_K2_s": {"300 K": 12, "600 K": 37, "900 K": 62}, "doping_at_that_power_factor_per_cm3": {"300 K": 5e+20, "600 K": 8e+20, "900 K": 1e+21}, "seebeck_coefficient_at_that_power_factor_microvolt_per_K": {"300 K": -78, "600 K": -116, "900 K": -142}, "with_a_coefficient_of_at_least_100_microvolt_per_K": {"highest_power_factor_over_relaxation_time_1e10_W_per_m_K2_s": {"300 K": 11}, "doping_at_that_power_factor_per_cm3": {"300 K": 3e+20}, "seebeck_coefficient_at_that_power_factor_microvolt_per_K": {"300 K": -100}}, "gap_of_these_bands_eV": 1.28}, "ground_state": {"method": "r²SCAN+rVV10", "program": "dft", "energy_above_hull_meV_per_atom": 26, "magnetic_order": "none"}, "notes_on_the_results": {"notes": ["The bands are r²SCAN's, corrected by a fit to HSE06's own levels at 43 k-points. Near the edges the fit misses a point that is left out of it by about 2 meV, on average.", "The bands have a gap of 1.28 eV, against a gap of 0.78 eV in r²SCAN with spin–orbit coupling.", "Within 0.3 eV of their bottom, the conduction bands have minima at Γ (one valley) and at Γ (one valley, shared by 2 bands, 0.11 eV higher).", "The undoped values hang on the gap, and the coefficient above all on the assumption that electrons and holes have the same relaxation time. At 900 K they hold only for a perfect crystal, since a real one's defects can outnumber so few carriers. At 300 and 600 K the gap is too wide for the sums to give them.", "The highest power factor is sought among the dopings of 10¹⁷ to 10²¹ per cm³ that give the coefficient the carriers' own sign, and leave the Fermi level within 0.5 eV of the gap. At 300 K its coefficient is under 100 μV/K in size, so the carriers' own conduction of heat would leave a poor thermoelectric.", "The remaining notes are on the crystal's structure and ground state.", "The crystal's relaxation began in space group C2/m with 12 atoms in the primitive cell, and ended within 0.03 Å of the higher symmetry of space group R-3m.", "At its size, the gap in r²SCAN+rVV10 is typically 20 to 40% too narrow, by our tests, and can be under half the real one."]}, "run_times": {"this_property": ["r²SCAN single point, 2 runs (12 atoms): 12 s (48 k-points) and 15 s (5×5×5 k-mesh) on 4 vCPUs (AMD EPYC).", "r²SCAN single point with band energies, 4 runs (12 atoms, 100 k-points): from 6 s (bands at 38 k-points) to 13 s (bands at 146 k-points) on 16 vCPUs (AMD EPYC), summing to 34 s.", "r²SCAN+SOC single point with band energies, 7 runs (12 atoms, 72 k-points): from 11 s (bands at 7 k-points) to 34 s (bands at 128 k-points) on 16 vCPUs, summing to 2.8 min.", "Gaussian-process model of a hybrid's correction to the bands, 3 runs: 2 s each on 4 vCPUs (AMD EPYC), summing to 6 s.", "HSE06+SOC single point with band energies, 2 runs (12 atoms, 16 k-points, light settings): 2.0 min (bands at 20 k-points) and 4.6 min (bands at 16 k-points) on 16 vCPUs.", "BoltzTraP2, band interpolation and Boltzmann transport (12 atoms, 10 bands, 440 irreducible k-points): 5 s on 4 vCPUs (AMD EPYC).", "BoltzTraP2, band interpolation and search for valleys (12 atoms, 10 bands, 440 irreducible k-points): 3 s on 4 vCPUs (AMD EPYC).", "Together these used 2.7 vCPU-hours."]}}